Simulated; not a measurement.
{"formula": "Cs2Cu3VF12", "space_group": "C2/m", "property": "relaxed structure and formation energy", "method": {"name": "r²SCAN+U (U = 1 eV on V)", "program": "dft", "known_error": "On oxides and halides with a U in our tests, it missed measured formation enthalpies by 0.03 eV per atom and volumes by 1% on average. Its competing phases and elements may have used any of our builds. Put on one zero, their energies agreed within 0.13 meV per atom in nine of ten, but about one magnetic run in fifty ended in another state."}, "notes": ["A learned potential took the relaxation's first steps, and DFT finished it. No distortion of lower symmetry was looked for, except any that an order of spins or orbitals brings, so the crystal may be unstable against one.", "The hull is built from a list of measured and predicted phases of these elements, in the same method. Most of those were relaxed by a learned potential and then loosely by DFT, which in a few left the potential's cell as it was.", "The energies of the metals with a U, and of O₂, F₂ and Cl₂, each have a shift that is fitted to measured formation enthalpies.", "In our tests on fluorides of Cr and Co, the method favoured the metal's higher valence by about 0.2 eV per metal atom, which bears on the energy above the hull.", "A label such as Cu1 counts that element's sites, in the structure's order.", "The formation energy is relative to bcc Cs, fcc Cu, V's fitted energy and F₂'s fitted energy.", "Our list of phases has no other structure of this formula, so none was compared.", "r²SCAN+U can choose the wrong magnetic order, or give one to a crystal that really has none.", "With a U, an order of the d orbitals can distort a crystal far more than it really does."], "caution": "Some of these results are doubtful; see the notes after them.", "structure": {"cell": {"a": 12.238, "b": 7.04, "c": 7.765, "beta": 122.02}, "sites": [["Cs", "4i", 0.3859, 0, 0.66], ["Cu", "2a", 0, 0, 0], ["Cu", "4e", 0.25, 0.25, 0], ["V", "2c", 0, 0, 0.5], ["F", "4i", 0.0751, 0, 0.3439], ["F", "4i", 0.3189, 0, 0.0635], ["F", "8j", 0.1135, 0.1894, 0.657], ["F", "8j", 0.1222, 0.1952, 0.0601]], "relaxed_in": "r²SCAN+U (U = 1 eV on V)", "before_relaxation": {"source": "a calculated one from the Alexandria database", "space_group": "R-3m", "cell": {"a": 7.131, "c": 20.295}, "sites": [["Cs", "6c", 0, 0, 0.3857], ["Cu", "9d", 0.5, 0, 0.5], ["V", "3a", 0, 0, 0], ["F", "18h", 0.1272, 0.8728, 0.9486], ["F", "18h", 0.1319, 0.8681, 0.1878]]}}, "values": {"formation_energy_eV_per_atom": -2.521, "energy_above_hull_meV_per_atom": 0, "band_gap_eV": 1.16, "gap_is_direct": true, "least_direct_gap_eV": 1.16, "density_g_per_cm3": 4.31, "volume_Å3_per_atom": 15.76, "magnetic_order": "ferrimagnetic", "kind_of_order_is_decided_in_this_method": true, "net_moment_μB_per_formula_unit": 0.0, "dimensions_of_bonding": 3, "is_polar": false, "nearest_neighbours_Å": {"V–F": 1.84, "Cu–F": 1.89, "Cs–F": 3.07}, "neighbours": {"Cs": "15 F at 3.07 to 3.63 Å [3 more F at 4.25 Å]", "Cu1 and Cu2": "6 F (4 at 1.89 to 1.90 and 2 at 2.31 to 2.32 Å) [CuF₆ octahedron, uneven bonds, angles 86 to 94°]", "V": "6 F (4 at 1.84 and 2 at 1.87 Å) [VF₆ octahedron]", "F1 and F3": "1 V at 1.84 to 1.87 Å, 1 Cu at 2.31 to 2.32 Å (V–F–Cu 136 to 137°) and 3 Cs at 3.25 to 3.58 Å", "F2 and F4": "2 Cu at 1.89 to 1.90 Å (136 to 137° apart) and 1 Cs at 3.07 to 3.09 Å"}, "shortest_distances_of_other_pairs_Å": {"Cu–Cu": 3.52, "Cu–V": 3.86}, "lowest_mixture_of_other_formulas": [{"formula": "CuF2", "space_group": "P2_1/c", "share_of_atoms": 0.5, "formation_energy_eV_per_atom": -1.847, "structure_is_from": "the Materials Project"}, {"formula": "Cs2VF6", "space_group": "P-3m1", "share_of_atoms": 0.5, "formation_energy_eV_per_atom": -3.184, "structure_is_by_analogy": true}], "energy_above_that_mixture_meV_per_atom": -6}, "notes_on_the_results": {"notes": ["The crystal's structure is within 0.1 Å of space group R-3m.", "The crystal's relaxation began in space group R-3m with 18 atoms in the primitive cell, and didn't keep that symmetry.", "Through its 6 F, each Cu shares corners with 4 Cu (Cu–F–Cu 136 to 137°) and 2 V. Through its 6 F, V shares corners with 6 Cu. That count leaves out Cs.", "Occupations of the d shells' natural orbitals, out of 1 for each spin, with U = 1 eV on V: V, majority 0.98, 0.30, 0.29, 0.19 × 2 and minority 0.27, 0.26, 0.16 × 2, 0.12.", "The electrons with a U may settle in several states, and this is the lowest that a search found in this cell. The orbitals with a U have less symmetry than the starting structure, and the atoms were free to follow.", "The band gap is direct, at Γ. Both edges of the gap belong to the spin of the negative moments.", "The crystal has moments on Cu, which has no U, and in our tests on such compounds the gap in r²SCAN+U was typically a third of HSE06's."]}, "run_times": {"relaxation_and_ground_state": ["The learned potential PET-OMat, first guess at the structure, which DFT may not use (18 atoms): 10 s on 4 vCPUs (AMD EPYC).", "r²SCAN+U single point (18 atoms, 50 k-points, spin-polarised): 62 s on 4 vCPUs (Intel Xeon).", "r²SCAN+U search for the lowest filling of the orbitals, 3 runs (18 atoms, 2×2×2 k-mesh, spin-polarised, light settings): 19 s to 6.0 min each on 4 vCPUs, summing to 12 min.", "r²SCAN+U single point, 20 runs (18 atoms): from 11 s (3×3×3 k-mesh, light settings) to 62 s (50 k-points, spin-polarised) on 4 vCPUs, summing to 8.9 min.", "r²SCAN+U single point, 10 runs (spin-polarised): from 15 s (36 atoms, 15 k-points, light settings) to 41 s (36 atoms, 18 k-points, light settings) on 16 vCPUs (Intel Xeon), summing to 3.8 min.", "r²SCAN+U relaxation, 8 runs (spin-polarised): from 17 s (18 atoms, 36 k-points, 6 steps) to 4.4 min (36 atoms, 72 k-points, 2 steps) on 16 vCPUs (Intel Xeon), summing to 8.9 min.", "r²SCAN+U single point with band energies, 2 runs (18 atoms, 144 k-points, spin-polarised): 26 s (bands at 15 k-points) and 34 s (bands at 78 k-points) on 16 vCPUs (Intel Xeon).", "Together these used 5.1 vCPU-hours."]}}